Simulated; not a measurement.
{"formula": "Pd7InS2", "space_group": "I4/mmm", "property": "Bader charges", "method": {"name": "r²SCAN, with Bader's analysis of the density", "program": "our DFT code", "known_error": "In our tests on over 100 crystals, our DFT code's and VASP's mean charges of an element differed by 0.01 e in the median, and by about 0.3 e at most, in perchlorates, where our DFT code's match a calculation with all the electrons."}, "notes": ["Sites are numbered by element in the order of the structure's list, and are given only where an element's atoms differ by 0.05 e or more.", "A Bader charge is not an oxidation state: in a salt it's usually smaller, and in an alloy it also counts how the atoms share the space.", "Our own script averages the atoms' charges, and gives any maximum of the density on a bond between two like atoms of a non-metal or metalloid to those atoms.", "Electrons between the atoms, as in an electride, count as an atom's unless the density has a maximum there."], "structure": {"cell": {"a": 4.034, "c": 19.562}, "sites": [["Pd", "2a", 0, 0, 0], ["Pd", "4d", 0, 0.5, 0.25], ["Pd", "8g", 0, 0.5, 0.1023], ["In", "2b", 0, 0, 0.5], ["S", "4e", 0, 0, 0.1733]], "relaxed_in": "r²SCAN", "starting_structure": "a calculated one from the Alexandria database"}, "values": {"mean_charges_e": {"Pd": 0.0, "In": 0.86, "S": -0.42}, "charges_of_unlike_sites_e": {"Pd1": -0.28, "Pd2": 0.21, "Pd3": -0.04}, "mean_basin_volumes_Å3": {"Pd": 16.5, "In": 14.8, "S": 14.4}}, "ground_state": {"method": "r²SCAN", "program": "our DFT code", "energy_above_hull_meV_per_atom": 93, "magnetic_order": "none"}, "run_times": {"this_property": ["Our DFT code, r²SCAN single point with Bader charges (10 atoms, 576 k-points): 28 s on 4 vCPUs (Intel Xeon)."]}}